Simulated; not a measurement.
{"formula": "TaFe4Al3", "space_group": "P4/mmm", "property": "relaxed structure and formation energy", "method": {"name": "r²SCAN", "program": "dft", "known_error": "On magnetic metals in our tests, it missed measured formation enthalpies by 0.08 eV per atom and volumes by 2% on average. Its competing phases and elements may have used any of our builds. Put on one zero, their energies agreed within 0.13 meV per atom in nine of ten, but about one magnetic run in fifty ended in another state."}, "notes": ["A learned potential took the relaxation's first steps, and DFT finished it. No distortion of lower symmetry was looked for, except any that an order of spins or orbitals brings, so the crystal may be unstable against one.", "The values with spin–orbit coupling rest on a further run, with no atom moved and the spins started along c. All the others leave it out.", "The hull is built from a list of measured and predicted phases of these elements, in the same method. Most of those were relaxed by a learned potential and then loosely by DFT, which in a few left the potential's cell as it was.", "In our tests the cohesive energies of 22 transition metals missed by 0.4 eV per atom on average, and a compound carries its elements' errors in proportion.", "The states at the Fermi level are averaged over about 0.1 eV.", "A label such as Fe1 counts that element's sites, in the structure's order.", "The formation energy is relative to bcc Ta, ferromagnetic bcc Fe and fcc Al.", "Our list of phases has no other structure of this formula, so none was compared.", "r²SCAN puts the magnetic metals Cr, Fe and Co too low in energy beside many of their compounds, so one that has been made can seem unstable, most of all where that element is among its competing phases. In our tests, the formation energies of CoSb, Co₂P, Zr₂Co, HfCo₂, FeGe, FeSi and Cr₃Si lay about 0.1 to 0.2 eV per atom above measured ones, but those of Pt's alloys with Cr or Fe (CrPt₃, FePt, FePt₃ and Fe₃Pt) lay about as far below.", "r²SCAN can give a metal moments that are too large, or that the real one lacks, and can choose the wrong order."], "caution": "Some of these results are doubtful; see the notes after them.", "structure": {"cell": {"a": 3.031, "c": 11.198}, "sites": [["Ta", "1a", 0, 0, 0], ["Fe", "2h", 0.5, 0.5, 0.1326], ["Fe", "2h", 0.5, 0.5, 0.3872], ["Al", "1b", 0, 0, 0.5], ["Al", "2g", 0, 0, 0.2565]], "relaxed_in": "r²SCAN", "before_relaxation": {"source": "a calculated one from the Alexandria database", "space_group": "P4/mmm", "cell": {"a": 2.951, "c": 11.489}, "sites": [["Ta", "1a", 0, 0, 0], ["Fe", "2h", 0.5, 0.5, 0.1298], ["Fe", "2h", 0.5, 0.5, 0.3793], ["Al", "1b", 0, 0, 0.5], ["Al", "2g", 0, 0, 0.2574]]}}, "values": {"formation_energy_eV_per_atom": -0.193, "energy_above_hull_meV_per_atom": 83, "cohesive_energy_eV_per_atom": 4.87, "band_gap_eV": 0.0, "states_at_fermi_level_per_eV_per_atom": 0.25, "unenhanced_sommerfeld_coefficient_mJ_per_K2_per_mol_of_atoms": 0.59, "density_g_per_cm3": 7.83, "volume_Å3_per_atom": 12.86, "magnetic_order": "antiferromagnetic", "kind_of_order_is_decided_in_this_method": true, "net_moment_μB_per_formula_unit": 0.0, "formation_energy_with_spin_orbit_eV_per_atom": -0.196, "band_gap_with_spin_orbit_eV": 0.0, "states_at_fermi_level_with_spin_orbit_per_eV_per_atom": 0.25, "dimensions_of_bonding": 3, "is_polar": false, "nearest_neighbours_Å": {"Fe–Al": 2.49, "Ta–Fe": 2.61}, "neighbours": {"Ta": "8 Fe at 2.61 Å, 2 Al at 2.87 Å and 4 Ta at 3.03 Å", "Fe1": "4 Al at 2.55 Å, 4 Ta at 2.61 Å and 6 Fe (1 at 2.85, 1 at 2.97 and 4 at 3.03 Å)", "Fe2": "8 Al (4 at 2.49 and 4 at 2.60 Å) and 2 Fe at 2.53 and 2.85 Å", "Al1": "8 Fe at 2.49 Å and 2 Al at 2.73 Å", "Al2": "8 Fe (4 at 2.55 and 4 at 2.60 Å), 1 Al at 2.73 Å and 1 Ta at 2.87 Å"}, "lowest_mixture_of_other_formulas": [{"formula": "Fe2Al", "space_group": "P-3m1", "share_of_atoms": 0.6, "formation_energy_eV_per_atom": -0.227, "structure_is_from": "Alexandria"}, {"formula": "Ta2FeAl3", "space_group": "P6_3/mmc", "share_of_atoms": 0.3, "formation_energy_eV_per_atom": -0.37, "structure_is_from": "OQMD"}, {"formula": "Fe2TaAl", "space_group": "Fm-3m", "share_of_atoms": 0.1, "formation_energy_eV_per_atom": -0.289, "structure_is_from": "the Materials Project"}], "energy_above_that_mixture_meV_per_atom": 83}, "notes_on_the_results": {"notes": ["In its magnetic order, a distortion strains the crystal by up to 2.4%, which is averaged out in the structure that is given.", "Its electrons could fill whole bands, but these overlap the next by at least 0.80 eV."]}, "run_times": {"relaxation_and_ground_state": ["The learned potential PET-OMat, first guess at the structure, which DFT may not use (8 atoms): 9 s on 4 vCPUs (AMD EPYC).", "r²SCAN single point, 3 runs (8 atoms, spin-polarised): from 43 s (400 k-points, light settings) to 2.4 min (98 k-points) on 4 vCPUs, summing to 4.2 min.", "r²SCAN single point, 2 runs (16 atoms, 256 k-points, spin-polarised, light settings): 7 to 12 s each on 16 vCPUs (AMD EPYC).", "r²SCAN relaxation, 7 runs (spin-polarised): from 11 s (8 atoms, 324 k-points, 7 steps) to 53 s (16 atoms, 198 k-points, 10 steps) on 16 vCPUs (AMD EPYC), summing to 3.2 min.", "r²SCAN relaxation (8 atoms, 392 k-points, 6 steps): 28 s on 4 vCPUs (Intel Xeon).", "r²SCAN single point, 22 runs: from 9 s (8 atoms, 486 k-points, light settings) to 43 s (16 atoms, 243 k-points, spin-polarised, light settings) on 4 vCPUs, summing to 8.4 min.", "r²SCAN single point, 14 runs (16 atoms, spin-polarised): from 7 s (256 k-points, light settings) to 37 s (396 k-points) on 16 vCPUs (AMD EPYC), summing to 4.3 min.", "r²SCAN relaxation (16 atoms, 196 k-points, spin-polarised, 7 steps): 92 s on 16 vCPUs (AMD EPYC).", "r²SCAN single point with band energies (16 atoms, 512 k-points, bands at 202 k-points, spin-polarised): 43 s on 16 vCPUs (AMD EPYC).", "r²SCAN single point with density of states (16 atoms, 120 k-points, 960-point k-mesh for the density of states, spin-polarised): 27 s on 16 vCPUs (AMD EPYC).", "r²SCAN+SOC single point with density of states (16 atoms, 120 k-points, 960-point k-mesh for the density of states): 2.8 min on 16 vCPUs (AMD EPYC).", "Together these used 4.4 vCPU-hours."]}}